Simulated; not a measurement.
{"title": "F• taking H from (*Ge)₂(*SiH)GeH, on Si₀.₅Ge₀.₅(100)-(2×1), with one H on each dimer atom", "sort": "abstraction by a radical", "process": "chemical etching, by neutral molecules or atoms in a vacuum, with no ions, light or solvent", "equation": "(*Ge)₂(*SiH)GeH + F(g) → (*Ge)₂(*SiH)Ge• + HF(g)", "notation": "A star marks an atom that is bound to the rest of the solid, a dot a dangling bond, and (g) one molecule or atom in the gas.", "surface": "Si₀.₅Ge₀.₅(100)-(2×1), with one H on each dimer atom.", "molecules": ["F, fluorine atom"], "series": [{"series": "A radical takes an atom from the surface (the surface: Si₀.₅Ge₀.₅(100)-(2×1), with one H on each dimer atom; the site: 1; the bond: to H; the atom's end groups: H; the atom's bonds to the solid: 3)", "what_changes": "the etchant", "here": "F"}, {"series": "A radical takes an atom from the surface (the etchant: F; the atom's end groups: H; the atom's bonds to the solid: 3; the kind of bond: an end group's)", "what_changes": "the surface and its site", "here": "Si₀.₅Ge₀.₅(100)-(2×1), with one H on each dimer atom; site 1; (*Ge)₂(*SiH)GeH; bond to H"}], "method": {"slab": "The slab was cut from the bulk crystal, with 7 atomic layers and an H-capped back. The lowest 2 layers and their H are held. For this record DFT relaxed all but the 32 held atoms of the slab's 80 (Ge₂₈Si₂₈H₂₄), in a periodic cell of 11.07 by 11.07 Å at 90° (1.22 nm²) that is 25 Å high. The cell's sides and the held atoms' places were set beforehand, with our DFT code, another plane-wave PAW code.", "dft": "Plane-wave PAW DFT in VASP 6.6.1, with a cutoff of 500 eV, a 2×2 mesh of k-points shifted from Γ by 0.5 and 0.5 of a step, Gaussian smearing of 0.01 eV and a dipole correction. Each gas is one molecule in a box, at the same cutoff. The PAW datasets are VASP's F_GW_new, Ge_GW, Ge_d, H_GW and Si, whose projectors are applied in real space on slabs. Of an element's two, the one with the d shell as valence is for its atoms in the bonds that the search named, those that leave, those bound to N, O or F before the step, and a gas's. Structures were converged on r²SCAN+rVV10's own forces, to 0.03 eV/Å unless a doubt says otherwise, by our optimiser, in which a learned potential only chooses the next point. Each energy is then a single point from a fresh start, with its total moment held at a whole number. Where a closed shell on a slab had orbitals that polarise easily, or a narrow gap, a start with opposed moments was tried too, and a triplet if that won, if the gap was narrow or, in r²SCAN+rVV10, if one atom had filled and empty levels close together. A molecule with a small gap was tried at other total moments. Other methods began from r²SCAN+rVV10's moments, and on a slab kept an open shell's total. The lowest state is given, and that search can miss a lower one. The values in HSE06-D3(BJ), rev-vdW-DF2 and RPBE are such single points on r²SCAN+rVV10's structures, and not those methods' own minima or saddles. RPBE has no dispersion term, so can put a state that dispersion binds, as it does a large adsorbed molecule, far too high. Short launches in RPBE start each run, seed its spins, and print the charges of r²SCAN+rVV10's orbitals, which they then hold still. Their energies and forces, of which VASP can warn, aren't used. HSE06's exact exchange is on VASP's coarser grid (PRECFOCK = Fast), which by an estimate puts about 1% of such cases off by 0.02 to 0.05 eV, or over 10% of a small value.", "search": "Paths were searched with the potential PET-MAD (PET-MAD-S 1.6, learned from r²SCAN without spin), with D3(BJ) added. From 1 choice of reacting atoms it relaxed 80 poses with the bonds half made, tried to climb from 16 of them to saddles, and drove the bonds from 10 other starts, and found 10 paths, repeats included. One of the lowest paths was then tried in DFT. A lower path, or another reaction altogether, may exist. Any barrier between the gas and the path's start wasn't searched for in DFT. Beside those counts, a second search from 35 new starts, with another learned potential, offered DFT no further path. The lowest product was also sought by a second search, from new starts.", "clusters": "A value “on a cluster” is the slab's in HSE06-D3(BJ), plus the named method's less HSE06-D3(BJ)'s on H10FGe3Si, which is cut from each structure around the reacting atoms, with H on its 8 cut bonds. A gas is its own cluster. Those runs are PySCF's, all-electron and scalar-relativistic (X2C), with density fitting and no counterpoise correction. The functionals are in x2c-TZVPPall with added diffuse functions, and the VV10 and rVV10 terms are evaluated on densities that were converged without them. CCSD(T) is on restricted Hartree–Fock orbitals in x2c-TZVPPall, with a frozen core, and without the empty natural orbitals that MP2 and HSE06 hardly fill. MP2 adds those orbitals and the step to x2c-QZVPPall with diffuse functions, without extrapolating. Whatever the cluster leaves out, such as most of a molecule's binding by dispersion, stays the hybrid's. As a test of the cut, the change from r²SCAN+rVV10 to HSE06-D3(BJ) in the reaction energy differs by 0.01 eV between cluster and slab, or 0% of that value. In six steps of deposition, ωB97M-V's values on a cluster lay a mean 0.07 eV (6%) from its values on the whole slab in our DFT code, mostly binding more, and 0.19 eV (25%) for one adsorption.", "zero_point_terms": "They are harmonic, from the vibrations of 7 atoms at and around the reacting bonds, with all the others held. DFT's are from central differences of 0.03 Å, which soften the turning of an X–H, so that a free H₂'s or HF's reads up to about 200i cm⁻¹. "}, "known_errors": ["For five abstractions of H from silanes and germane by H or Br atoms in the gas, whose measured activation energies are 0.03 to 0.22 eV, r²SCAN+rVV10 and HSE06-D3(BJ) gave no barrier, and CCSD(T) on r²SCAN+rVV10's paths was 67% too low, so all missed our mark. These checks, and any counts of repeated searches, are from calculations in our DFT code, another code. The quickest 26 of 28 steps that were searched afresh in both codes had the same sort of outcome, though in one a search found only a part of the path. Their r²SCAN+rVV10 barriers and other energies differed by a mean 0.018 eV (under 2%), and by at most 0.05 eV but for two reaction energies (0.13 and 0.28 eV), whose searches probably found different products. The other 2 weren't compared.", "In a random 44 steps with a whole barrier, a harder search from another seed moved that by a mean 0.04 eV (3%), and lowered no highest saddle by over 0.05 eV, but in two it found only a barrier 0.3 or 0.5 eV (5 or 48%) higher. Of eight with a partial or stray path, it lowered one by 1.05 eV (75% of those barriers' mean). Of 11 with no barrier, it gave a saddle in one. ", "Energies are electronic ones, extrapolated to no smearing, with no zero-point, thermal or entropy terms and no spin–orbit coupling. They hold for this slab and coverage, and the slab's size wasn't varied for this case."], "doubts": ["Semilocal DFT spreads an unpaired electron too widely, which usually lowers a radical's barriers, and can remove them.", "The alloy is one random arrangement, with each layer half Ge and every dimer Si–Ge, whereas Ge gathers at a real face."], "reacting_bonds": {"mechanism_searched": "The radical takes H from Ge, and leaves with it.", "site_and_mechanism": "directly", "bonds_to_form": ["F81–H76"], "bonds_to_break": ["Ge52–H76"]}, "outcome": "No barrier was found along this path. DFT followed it downhill to the reacted state. It starts 0.57 eV below the reactants apart, with the gas's nearest atom 2.6 Å from one of the surface's. The step's largest rise is from the path's end to the products apart.", "values": [{"quantity": "barrier from the path's start to its end", "definition": "No saddle was found, in r²SCAN+rVV10. The other methods didn't test that.", "eV": {"r²SCAN+rVV10": 0.0}}, {"quantity": "largest rise", "definition": "Each method's own largest rise from one state to a later one, between the reactants and the products, among the states that it calculated. In r²SCAN+rVV10 it's from the path's end to the products apart.", "eV": {"r²SCAN+rVV10": 0.25, "CCSD(T) on a cluster": 0.15, "HSE06-D3(BJ)": 0.2, "rev-vdW-DF2": 0.21, "RPBE": 0.0, "ωB97M-V on a cluster": 0.17}, "agreement": "The slab's 3 methods with dispersion span 0.05 eV, or 20% of r²SCAN+rVV10's value.", "zero_point_term_to_add_eV": {"r²SCAN+rVV10": -0.03}}, {"quantity": "reaction energy", "definition": "The energy of the products apart less that of the reactants apart. It's negative where the step releases energy. The surface after was relaxed from this path's end, and may not be in its lowest form.", "eV": {"r²SCAN+rVV10": -2.8, "CCSD(T) on a cluster": -2.75, "HSE06-D3(BJ)": -2.79, "rev-vdW-DF2": -3.1, "RPBE": -2.97, "ωB97M-V on a cluster": -2.78}, "agreement": "The slab's 3 methods with dispersion agree on the sign, and span 0.31 eV, or 11% of r²SCAN+rVV10's value. RPBE, without dispersion, has the same sign as r²SCAN+rVV10.", "zero_point_term_to_add_eV": {"r²SCAN+rVV10": 0.05}}, {"quantity": "reaction energy before anything leaves", "definition": "The energy of the path's end less that of the reactants apart.", "eV": {"r²SCAN+rVV10": -3.05, "CCSD(T) on a cluster": -2.9, "HSE06-D3(BJ)": -2.98, "rev-vdW-DF2": -3.31, "RPBE": -2.95, "ωB97M-V on a cluster": -2.95}, "agreement": "The slab's 3 methods with dispersion agree on the sign, and span 0.33 eV, or 11% of r²SCAN+rVV10's value. RPBE, without dispersion, has the same sign as r²SCAN+rVV10.", "zero_point_term_to_add_eV": {"r²SCAN+rVV10": 0.08}}, {"quantity": "desorption energy of what leaves", "definition": "The energy of the products apart less that of the path's end. It includes the surface's relaxation afterwards, and no barrier to it was searched for.", "eV": {"r²SCAN+rVV10": 0.25, "CCSD(T) on a cluster": 0.15, "HSE06-D3(BJ)": 0.2, "rev-vdW-DF2": 0.21, "RPBE": -0.02, "ωB97M-V on a cluster": 0.17}, "agreement": "The slab's 3 methods with dispersion agree on the sign, and span 0.05 eV, or 20% of r²SCAN+rVV10's value.", "zero_point_term_to_add_eV": {"r²SCAN+rVV10": -0.03}}], "notes": ["A separate search over sites and conformers found no product of this equation alone that lies more than 0.05 eV below this path's."], "states": {"about": "All of these are r²SCAN+rVV10's, unless a key names another method. An atom's number is its place in the cell, and a bonded neighbour is any atom within about 1.3 times the sum of the covalent radii, which at a saddle can be a mere contact. Energies count from the surface before the step, with any arriving gas far away. Stiff vibrations are the harmonic ones above 1300 cm⁻¹, of the atoms around the reacting bonds alone. An atom's moment is that within its Voronoi cell. A slab's gap and edges are those of the whole thin slab at its k-points, surface states and underside included, so they aren't the material's own. Those points omit Γ, so they can overstate even the slab's gap, and serve only to compare states. Where a molecule has no bound empty level, its LUMO is a state of its box. The dipole is the whole cell's, and is positive where its positive end is on top. Bader's charges are left out where their basins were doubtful, and on a slab with covalent bonds between like atoms, where their signs can mislead. Hirshfeld's are on another scale, and are usually several times smaller. ", "in_order": [{"state": "the surface before the step", "is": "a minimum", "lengths_Å": {"Ge52–H76": 1.54}, "stiff_vibrations_per_cm": [2055, 2156], "bonded_neighbours_Å": {"Ge52": "H76 1.54, Ge44 2.44, Ge45 2.45, Si49 2.45", "H76": "Ge52 1.54"}, "hirshfeld_charges_e": {"Ge52": 0.06, "H76": -0.06}, "gap_eV": {"r²SCAN+rVV10": 1.68, "HSE06-D3(BJ)": 2.07}, "band_edges_from_the_vacuum_eV": {"r²SCAN+rVV10": {"highest_filled": -5.06, "lowest_empty": -3.37}, "HSE06-D3(BJ)": {"highest_filled": -5.25, "lowest_empty": -3.18}}, "dipole_e_Å": 0.01}, {"state": "the arriving gas", "is": "an atom of F", "bonded_neighbours_Å": {"F81": "none"}, "hirshfeld_charges_e": {"F81": 0.0}, "moments_muB": {"molecule": 1.0, "F81": 1.0}}, {"state": "the path's start", "is": "no minimum, but the point from which DFT's free relaxation began, as the potential's search placed it", "energy_eV": -0.57, "lengths_Å": {"F81–H76": 2.65, "Ge52–H76": 1.54}}, {"state": "the path's end", "is": "a minimum", "energy_eV": -3.05, "lengths_Å": {"F81–H76": 0.94, "Ge52–H76": 2.56}, "stiff_vibrations_per_cm": [2159, 3707], "bonded_neighbours_Å": {"Ge52": "Ge44 2.45, Ge45 2.47, Si49 2.46", "H76": "F81 0.94", "F81": "H76 0.94"}, "hirshfeld_charges_e": {"Ge52": 0.0, "H76": 0.14, "F81": -0.18}, "moments_muB": {"cell": 1.0, "Ge52": 0.5}, "gap_eV": {"r²SCAN+rVV10": 0.79, "HSE06-D3(BJ)": 1.16}, "dipole_e_Å": -0.09}, {"state": "the surface after the step", "is": "a minimum", "stiff_vibrations_per_cm": [2157], "bonded_neighbours_Å": {"Ge52": "Ge44 2.45, Ge45 2.46, Si49 2.46"}, "hirshfeld_charges_e": {"Ge52": 0.01}, "moments_muB": {"cell": 1.0, "Ge52": 0.59}, "gap_eV": {"r²SCAN+rVV10": 0.89, "HSE06-D3(BJ)": 1.23}, "band_edges_from_the_vacuum_eV": {"r²SCAN+rVV10": {"highest_filled": -4.99, "lowest_empty": -4.1}, "HSE06-D3(BJ)": {"highest_filled": -5.14, "lowest_empty": -3.91}}, "dipole_e_Å": -0.01}, {"state": "the leaving gas", "is": "a molecule of HF", "lengths_Å": {"F81–H76": 0.92}, "stiff_vibrations_per_cm": [4060], "bonded_neighbours_Å": {"H76": "F81 0.92", "F81": "H76 0.92"}, "hirshfeld_charges_e": {"H76": 0.22, "F81": -0.22}, "homo_lumo_gap_eV": {"r²SCAN+rVV10": 9.72, "HSE06-D3(BJ)": 10.73}}]}, "structures": {"about": "Positions in Å of the reacting groups and the atoms that hold them, with the vacuum along +z. The minima and saddles are r²SCAN+rVV10's. The slab is periodic in its plane, so two bonded atoms may be printed a cell apart.", "the path's start": "Ge44 6.84 1.45 13.96; Ge45 9.62 4.23 13.88; Si49 6.07 5.08 15.15; Ge52 7.78 3.33 15.23; H76 8.18 2.98 16.67; F81 8.33 2.69 19.30", "the path's end": "Ge44 6.83 1.42 13.94; Ge45 9.64 4.25 13.84; Si49 6.05 5.09 15.12; Ge52 7.77 3.33 15.15; H76 9.97 2.86 16.37; F81 10.87 2.65 16.52"}, "run_times": ["search for the step's paths with the learned potential PET-MAD and D3(BJ) (81 atoms): 824 s on 16 vCPUs (AMD EPYC).", "starts for a second search with the learned potential PET-MAD and D3(BJ) (81 atoms): 173 s on 8 vCPUs (AMD EPYC).", "searches for saddles and their ends with a learned potential, and not DFT (81 atoms): 5 s on one shared H100.", "search for the lowest product with the learned potential PET-MAD and D3(BJ) (81 atoms): 79 s on 16 vCPUs (AMD EPYC).", "first guesses at the step's saddles with the learned potential PET-MAD and D3(BJ) (81 atoms): 286 s on 16 vCPUs (AMD EPYC).", "relaxations with a learned potential, and not DFT (79 atoms): 4 s on one shared H100.", "checks of the proposed structures with the learned potential PET-MAD and D3(BJ) (81 atoms): 54 s on 8 vCPUs (AMD EPYC).", "single points of a molecule or a capped cluster in HSE06-D3(BJ), ωB97M-V, r²SCAN+rVV10, in a triple-zeta basis, in PySCF, 5 runs (1 to 15 atoms): 6 to 227 s each on 8 vCPUs (AMD EPYC, Intel Xeon).", "CCSD(T) of a molecule or a capped cluster in a triple-zeta basis, with MP2 in a quadruple-zeta one, in PySCF, 3 runs (1 to 14 atoms): 7 to 304 s each on 8 vCPUs (AMD EPYC, Intel Xeon).", "CCSD(T) of a molecule or a capped cluster in a triple-zeta basis, with MP2 in a quadruple-zeta one, in PySCF, 2 runs (13 to 15 atoms): 1,011 to 2,308 s each on 16 vCPUs (Intel Xeon)."]}